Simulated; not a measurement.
{"formula": "Bi7O5F11", "space_group": "C2", "property": "relaxed structure and ground state", "method": {"name": "vdW-DF-cx", "program": "VASP 6.6.1", "in_general": "The crystal is relaxed with density functional theory in VASP, a plane-wave PAW code, using vdW-DF-cx, a nonlocal van der Waals functional, with spin. DFT starts from a learned potential's guess (PET-MAD or PET-OMat) where that lies near the starting structure, and from the starting structure too where the guess goes far. A few collinear magnetic orders are tried wherever a moment survives, and the relaxation keeps the starting symmetry unless such an order lowers it. All this is at 0 K, for perfectly ordered crystals, without zero-point energy, spin–orbit coupling or a Hubbard U. VASP gives the energies, forces and stresses, and our own optimiser moves the atoms and the cell, with the stress corrected for the finite cutoff.", "caveats": ["Spin–orbit coupling, which is left out, may narrow this gap. In our tests on 266 insulators with bismuth, pooled over methods from PBE and r²SCAN to hybrids and G₀W₀, it took 0.45 eV off the gap in the median, and up to 1.7."]}, "values": {"volume_Å3_per_atom": 14.82, "density_g_per_cm3": 8.53, "formation_energy_eV_per_atom": -2.11, "band_gap_eV": 3.96, "least_direct_gap_eV": 3.99, "magnetic_order": "none"}, "structure": {"cell": {"a": 13.482, "b": 5.531, "c": 9.188, "beta": 95.72}, "sites": [["Bi", "2a", 0, 0, 0], ["Bi", "4c", 0.07, 0.6033, 0.7115], ["Bi", "4c", 0.1262, 0.0216, 0.4211], ["Bi", "4c", 0.1931, 0.5907, 0.1395], ["O", "2b", 0, 0.8063, 0.5], ["O", "4c", 0.0588, 0.8193, 0.2248], ["O", "4c", 0.1079, 0.7267, 0.9482], ["F", "2b", 0, 0.3017, 0.5], ["F", "4c", 0.0584, 0.3263, 0.2179], ["F", "4c", 0.1423, 0.9733, 0.6914], ["F", "4c", 0.1761, 0.2391, 0.9813], ["F", "4c", 0.19, 0.6502, 0.4643], ["F", "4c", 0.2462, 0.9673, 0.2428]], "relaxed_in": "vdW-DF-cx", "starting_structure": "a measured one from the Crystallography Open Database", "before_relaxation": {"space_group": "C2", "cell": {"a": 13.524, "b": 5.529, "c": 9.189, "beta": 96.17}, "sites": [["Bi", "2a", 0, 0, 0], ["Bi", "4c", 0.0689, 0.6034, 0.7129], ["Bi", "4c", 0.1258, 0.0182, 0.4208], ["Bi", "4c", 0.1939, 0.5904, 0.1396], ["O", "2b", 0, 0.7394, 0.5], ["O", "4c", 0.076, 0.8084, 0.23], ["O", "4c", 0.101, 0.7234, 0.958], ["F", "2b", 0, 0.3204, 0.5], ["F", "4c", 0.053, 0.3134, 0.215], ["F", "4c", 0.141, 0.9934, 0.703], ["F", "4c", 0.181, 0.2354, 0.983], ["F", "4c", 0.195, 0.6744, 0.446], ["F", "4c", 0.245, 0.9864, 0.233]]}}, "measured": ["Measured at 293 K: a = 13.524 Å, b = 5.529 Å, c = 9.189 Å and β = 96.17° (European Journal of Solid State and Inorganic Chemistry 31, 943, 1994; COD 6000685). The relaxed volume is 0.2% smaller. In the measured cell, the relaxed fractional coordinates put the farthest atom 0.37 Å from its measured place. One F atom's nearest neighbours in the measured crystal include O at 2.32 Å, and in the relaxed one those two lie 2.79 Å apart."], "notes_on_the_results": {"notes": ["Relaxed Bi₇O₅F₁₁: space group C2, 23 atoms in the primitive cell, 14.82 Å³ per atom, 8.53 g/cm³", "Neighbours: Bi1 has 4 O (2 at 2.18 and 2 at 2.36 Å) and 4 F (2 at 2.74 and 2 at 2.75 Å). Bi2 has 3 O (1 at 2.23, 1 at 2.29 and 1 at 2.36 Å) and 5 F at 2.28 to 2.93 Å [1 more F at 3.40 Å]. Bi3 has 2 O at 2.24 and 2.25 Å and 6 F at 2.25 to 2.69 Å. Bi4 has 2 O at 2.14 and 2.40 Å and 5 F at 2.33 to 2.66 Å [1 more F at 3.01 Å]. O1 and O2 have 4 Bi at 2.23 to 2.40 Å. O3 has 3 Bi (1 at 2.14, 1 at 2.18 and 1 at 2.29 Å). F1 and F2 have 4 Bi at 2.45 to 2.75 Å. F3 and F6 have 3 Bi at 2.28 to 2.66 Å. F4 has 3 Bi (1 at 2.33, 1 at 2.43 and 1 at 2.74 Å, the nearest two 123° apart). F5 has 4 Bi (1 at 2.25 and 3 at 2.69 to 3.01 Å). The shortest Bi–Bi distance is 3.59 Å.", "DFT ends in this structure both from the starting structure and from a learned potential's guess.", "Formation energy: −2.110 eV per atom, from rhombohedral Bi (space group R-3m), O₂ molecules and F₂ molecules.", "Magnetism: no moments survive from a start with parallel spins.", "Band gap (vdW-DF-cx): 3.96 eV, indirect, from the zone-boundary point k = (0.5, 0.5, −0.5) to the zone-boundary point k = (1, 0, 0). The least direct gap is 3.99 eV, at the zone-boundary point k = (0, 0, 0.5). Spin–orbit coupling, which is left out, may narrow this gap. In our tests on 266 insulators with bismuth, pooled over methods from PBE and r²SCAN to hybrids and G₀W₀, it took 0.45 eV off the gap in the median, and up to 1.7. Here k is in the reciprocal axes of the conventional cell."]}, "run_times": {"this_calculation": ["The learned potential PET-MAD, first guess at the structure, which DFT may not use (23 atoms): 12 s on 4 vCPUs (AMD EPYC).", "VASP, vdW-DF-cx single point, 3 runs (23 atoms): from 92 s (16 k-points, spin-polarised, light settings) to 2.6 min (72 k-points) on 32 vCPUs, summing to 5.7 min.", "The learned potential PET-OMat, finite-difference Hessian to precondition DFT's relaxation, 2 runs (23 atoms): 14 to 15 s each on 4 vCPUs (AMD EPYC).", "VASP, vdW-DF-cx relaxation, 2 runs (23 atoms): 3.3 min (16 k-points, 4 steps) and 6.8 min (12 k-points, 10 steps) on 32 vCPUs (AMD EPYC).", "VASP, vdW-DF-cx single point with band energies (23 atoms, 30 k-points, bands at 122 k-points): 6.7 min on 32 vCPUs (Intel Xeon).", "Together these used 12 vCPU-hours."]}}